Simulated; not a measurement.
{"formula": "SrHfO3", "space_group": "I4/mcm", "property": "point defect", "of": {"defect": "Li on Sr's site"}, "method": {"name": "r²SCAN supercell at one k-point, searched from several starting structures in PBEsol, corrected for its size, and set against HSE06's band edges", "program": "VASP 6.6.1, with our DFT code for the band edges and the permittivity, and pydefect 0.10.1 for the correction", "known_error": "Twenty-four acceptors' levels were 0.26 eV from measured ones on average, and mostly too deep, and localised holes were up to 0.8 eV too deep; formation energies were 0.5 eV off for Schottky and Frenkel pairs, nearly all in halides, and a like calculation of neutral oxygen vacancies was 0.8 eV off."}, "notes": ["The remaining notes are on the crystal's structure and ground state.", "A real form can lie above another if it is made at high pressure or temperature. DFT can also misrank two forms, as r²SCAN puts rutile above anatase, and hcp Co above bcc.", "The gap in r²SCAN is typically 20 to 30% too narrow, by our tests.", "With spin–orbit coupling a gap in r²SCAN is usually too narrow, so it needn't be nearer the real one than the gap without."], "caution": "Some of these results are doubtful; see the notes after them.", "values": {"host_band_gap_eV": 5.72, "stable_charges": null, "transition_levels": [{"charges": "+1/0", "above_valence_band_eV": null, "below_conduction_band_eV": null}, {"charges": "0/-1", "above_valence_band_eV": null, "below_conduction_band_eV": null}], "formation_energy_with_fermi_level_at_valence_band_top_eV": {"+1": null, "0": 2.1, "-1": 3.05}, "formation_energy_with_fermi_level_in_mid_gap_eV": 0.19, "growth_for_these_energies": {"favours_the_defect": "most", "chemical_potentials_from_elements_at_0_K_eV": {"Li": -2.77, "Sr": -5.72}, "in_equilibrium_with": ["O₂ gas at 1000 K and 1 bar", "solid HfO₂ from the Materials Project", "solid Li₂HfO₃ from the Materials Project"]}, "unpaired_electrons": {"+1": null, "0": 1, "-1": 0}, "capture_of_a_carrier": {"charge_before": 0, "captures": "electron", "zero_phonon_line_eV": 4.77, "relaxation_energy_eV": 1.11, "mean_phonon_energy_meV": null, "huang_rhys_factor": null, "classical_barrier_to_nonradiative_capture_eV": null, "emission_peak_if_radiative_eV": 3.66, "emission_width_at_300_K_eV": null}}, "structure": {"cell": {"a": 5.742, "c": 8.295}, "sites": [["Sr", "4b", 0, 0.5, 0.25], ["Hf", "4c", 0, 0, 0], ["O", "4a", 0, 0, 0.25], ["O", "8h", 0.1958, 0.6958, 0]], "relaxed_in": "r²SCAN", "starting_structure": "a calculated one from the Materials Project"}, "ground_state": {"method": "r²SCAN", "program": "our DFT code", "energy_above_hull_meV_per_atom": 7, "magnetic_order": "none"}, "notes_on_the_results": {"notes": ["The perfect crystal gains by a distortion that a defect or a carrier set off in another calculation, so it is probably unstable at 0 K, and these numbers are for the undistorted form.", "Charges from +1 to −1 were calculated, in a supercell of 60 atoms whose images lie 10.0 Å apart. There, at one mean-value k-point, away from Γ, VASP relaxed a range of defect structures with PBEsol, and then, with r²SCAN, the best at each charge that the defect held. A relaxation stops, often at its first step in the second functional, once it is predicted to gain under 4 meV more in the first or 8 meV in the second, and that gain is counted. One that runs out of steps may have up to 50 meV left. The size correction (after Kumagai and Oba) uses a static permittivity of 26 to 38 by axis.", "Aligned by the mean electrostatic potential, HSE06's valence-band top lies 0.71 eV below r²SCAN's, and its conduction-band bottom 0.36 eV above r²SCAN's, whose gap is 4.66 eV with the supercell's settings. These values leave out spin–orbit coupling, which narrows the ground state's gap by 0.12 eV. Unless it is said below, a deep level stays put while those edges move, so its depth changes by that edge's shift.", "The level (+1/0) isn't settled, since if the localised hole comes out too deep, it comes out too near the valence band. At the level (0/−1) the hole is localised on a single O (one with 2 Hf and 3 Sr neighbours). Its energy is taken from the orbital that it empties, in the distorted cell with that orbital filled, since r²SCAN would spread it out, and moves with the valence-band top from r²SCAN to HSE06.", "At a charge of −1, it has 5 O at 1.95 to 2.93 Å, where Sr had 8 O at 2.61 to 2.87 Å (of which 4 O are now 3.40 to 3.77 Å away), and lies 1.0 Å off the site. At a charge of +1, it has 4 O at 2.03 to 2.74 Å, where Sr had 8 O at 2.61 to 2.87 Å (of which 4 O are now 3.09 to 3.79 Å away), and lies 0.9 Å off the site, and one O atom has moved 1.6 Å off its site. At a charge of 0 the defect has the localised hole. 72% of its orbital is on one O. The O's 2 bonds to Hf, of 2.04 Å, lengthen by 0.13 Å, and its 3 bonds to Sr, of 2.58 to 3.21 Å, change by between −0.23 and +0.27 Å. The O moves 0.33 Å relative to those neighbours.", "At a charge of 0 the defect can capture an electron from the conduction-band bottom, which frees 4.77 eV. The atoms then move, and give 1.11 eV to phonons, so the emission peaks at 3.66 eV. Of that relaxation, 0.45 eV is the correction for the cell's size, mostly for the ions' polarisation beyond it. The motion and its forces are only those within the cell. By the forces that set off that motion, the phonons' mean energy is 53 meV, and so the Huang–Rhys factor is 21. That makes the band 0.57 eV wide at half its height in the cold, and 0.65 eV at 300 K. The two states' parabolas cross 3.0 eV up, which is the classical barrier to capture without light. The atoms can also come to rest in another structure, as the check of that charge shows. Any error in HSE06's gap passes into these energies. One pair of parabolas doesn't describe a move with two such ends, so the phonons' energy, the Huang–Rhys factor, the width and the barrier can't be trusted. In our tests in GaN, this method's emission peaks were 0.15 to 0.9 eV too low.", "As a check, the structure that traps the hole was relaxed in r²SCAN without it, at a charge of −1. It ended in another structure, 0.09 eV below the state that is counted, or 0.10 eV below it with the size correction. The values leave that gain out.", "By this method a hole also traps itself in the perfect crystal, by 0.49 eV, so no more than the rest of its depth binds it to the defect.", "O₂ is taken as no richer than at 1000 K and 1 bar, and all else is at 0 K. With the Fermi level less than 2.67 eV below the conduction-band bottom its energy is below zero, so it would form until it had pushed the Fermi level back.", "The charge 0 is stable by only 0.30 eV, which is within this method's error, so it may not be stable at all. Places off the site weren't searched at a charge of −1, and so small an ion may lie lower at one. This Li has no valence electron left to give once the defect's charge is −1, so at +1 the further holes are on the host's atoms, some of which may have formed a new bond. Only the nearest neighbours are listed, so longer bonds may be left out. HSE06 often makes so wide a gap too narrow, by a few tenths of an eV or, in the widest, by over 2 eV, so levels may lie further from one edge or both than is given, and one just inside the true gap may be missed. The edges' error also passes into the formation energies of charged states, and of those with a shallow or localised carrier.", "With two or more holes, this defect may have a lower structure than the search found, since two O atoms can then bond, and not every pair was tried. So the values that this is likeliest to change aren't given, and the others are for the structures that were found.", "The remaining notes are on the crystal's structure and ground state.", "The crystal lies 7 meV per atom above another structure of this formula, one from the Materials Project in space group Pnma."]}, "run_times": {"this_property": ["Our DFT code, HSE06 single point with band energies (10 atoms, 75 k-points, bands at 2 k-points): 29 s on 16 vCPUs (AMD EPYC).", "Our DFT code, r²SCAN single point with band energies (10 atoms, 5×5×5 k-mesh, bands at 4 k-points): 9 s on 4 vCPUs (AMD EPYC).", "Our DFT code, r²SCAN DFPT Γ-point phonons, permittivity and Born charges with their ground state (10 atoms, 75 k-points, further k-points of its own for the field's response): 50 s on 4 vCPUs (Intel Xeon 6975P-C).", "pydefect, finite-size charge corrections, 19 runs: 1 to 5 s each on 4 vCPUs, summing to 47 s.", "Its runs, timed or not, include those on the perfect crystal, and any on an element, but not those behind its hull of competing phases."]}}